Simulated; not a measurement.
{"series": "Exchange of hydroxide, oxide or water for HF, to give Ru(IV) with n × fluoride, at a net charge of +2", "what_changes": "the number of ligands, n", "about": "These values are gathered from the members' own records, and the series may have further members that aren't given here. A pair of members is compared in the methods that have both. The methods disagree on it if two put it in opposite orders, each by more than any stated margin, and it's otherwise too close to tell if one is within that margin. Signs are counted likewise. A percentage is null where the mean size is within the margin. Agreement between methods doesn't show that they're right.", "quantities": [{"quantity": "log₁₀ K of exchange, with 12 outer waters", "methods_and_checks": ["Single points in def2-TZVPD and SMD water, with any CCSD(T) in a local approximation (DLPNO) and near its basis limit, on B3LYP-D4's structures and vibrations of the lowest forms that a learned potential proposed, at 25 °C. Any CCSD(T) has ωB97M-V's outer waters. All methods share their arrangements, which scatter by about 6 kJ/mol a solute, so small differences between members may be chance. We found too few measured constants of this sort to check it. As a rough guide, this is the check of our binding constants. Against 553 binding constants that were measured, or follow from measured constants, ωB97M-V's values with 12 outer waters were 2.5 powers of ten off on average (50% of their mean size), with a mean error of +1.8."], "members": [{"member": "n = 1", "note": "[RuO(H₂O)₅]²⁺ + HF ⇌ [RuF(OH)(H₂O)₄]²⁺ + H₂O.", "ωB97M-V": -1.2, "PBE0-D3(BJ)": -1.3, "r²SCAN-D4": 0.1}, {"member": "n = 2", "note": "[RuF(OH)(H₂O)₄]²⁺ + HF ⇌ [RuF₂(H₂O)₄]²⁺ + H₂O. Its record lists a doubt.", "ωB97M-V": -1.3, "PBE0-D3(BJ)": -1.3, "r²SCAN-D4": -1.4}], "agreement": {"margin": 0.5, "all methods": {"on_each_member's_sign": {"agree": 1, "disagree": 0, "too_close_to_tell": 1}, "on_each_pair's_order": {"agree": 0, "disagree": 0, "too_close_to_tell": 1}}, "PBE0-D3(BJ) against ωB97M-V": {"on_each_member's_sign": {"agree": 2, "disagree": 0}, "on_each_pair's_order": {"agree": 0, "disagree": 0, "too_close_to_tell": 1}, "mean_difference": -0.05, "mean_absolute_difference_as_percent_of_the_mean_size": 4.0, "mean_absolute_difference_in_changes_between_members_as_percent_of_their_mean_size": null}, "r²SCAN-D4 against ωB97M-V": {"on_each_member's_sign": {"agree": 1, "disagree": 0, "too_close_to_tell": 1}, "on_each_pair's_order": {"agree": 0, "disagree": 0, "too_close_to_tell": 1}, "mean_difference": 0.6, "mean_absolute_difference_as_percent_of_the_mean_size": 56.0, "mean_absolute_difference_in_changes_between_members_as_percent_of_their_mean_size": null}}}, {"quantity": "log₁₀ K of exchange, with no outer waters", "methods_and_checks": ["Single points in def2-TZVPD and SMD water, with any CCSD(T) in a local approximation (DLPNO) and near its basis limit, on B3LYP-D4's structures and vibrations of the lowest forms that a learned potential proposed, at 25 °C. Each species' form was chosen by ωB97M-V, allowing for outer waters, and so needn't be its lowest without them, or in another method. We found too few measured constants of this sort to check it. As a rough guide, this is the check of our binding constants. Against 553 binding constants that were measured, or follow from measured constants, ωB97M-V's values with no outer waters were 9.3 powers of ten off on average (185% of their mean size), with a mean error of +9.3."], "members": [{"member": "n = 1", "note": "[RuO(H₂O)₅]²⁺ + HF ⇌ [RuF(OH)(H₂O)₄]²⁺ + H₂O.", "ωB97M-V": -2.4, "PBE0-D3(BJ)": -1.7, "r²SCAN-D4": 0.7, "LC-ωPBE-D3(BJ)": -0.9}, {"member": "n = 2", "note": "[RuF(OH)(H₂O)₄]²⁺ + HF ⇌ [RuF₂(H₂O)₄]²⁺ + H₂O. Its record lists a doubt.", "ωB97M-V": 0.6, "PBE0-D3(BJ)": 0.1, "r²SCAN-D4": 1.0, "LC-ωPBE-D3(BJ)": 1.3}], "agreement": {"margin": 0.5, "all methods": {"on_each_member's_sign": {"agree": 0, "disagree": 1, "too_close_to_tell": 1}, "on_each_pair's_order": {"agree": 0, "disagree": 0, "too_close_to_tell": 1}}, "PBE0-D3(BJ) against ωB97M-V": {"on_each_member's_sign": {"agree": 1, "disagree": 0, "too_close_to_tell": 1}, "on_each_pair's_order": {"agree": 1, "disagree": 0}, "mean_difference": 0.1, "mean_absolute_difference_as_percent_of_the_mean_size": 40.0, "mean_absolute_difference_in_changes_between_members_as_percent_of_their_mean_size": 40.0}, "r²SCAN-D4 against ωB97M-V": {"on_each_member's_sign": {"agree": 1, "disagree": 1}, "on_each_pair's_order": {"agree": 0, "disagree": 0, "too_close_to_tell": 1}, "mean_difference": 1.75, "mean_absolute_difference_as_percent_of_the_mean_size": 116.7, "mean_absolute_difference_in_changes_between_members_as_percent_of_their_mean_size": 90.0}, "LC-ωPBE-D3(BJ) against ωB97M-V": {"on_each_member's_sign": {"agree": 2, "disagree": 0}, "on_each_pair's_order": {"agree": 1, "disagree": 0}, "mean_difference": 1.1, "mean_absolute_difference_as_percent_of_the_mean_size": 73.3, "mean_absolute_difference_in_changes_between_members_as_percent_of_their_mean_size": 26.7}}}, {"quantity": "the product's shortest bond from the centre to that ligand, in Å", "methods_and_checks": ["B3LYP-D4 in C-PCM water, with no outer waters. Each species' form was chosen by ωB97M-V, allowing for outer waters, and so needn't be its lowest without them, or in another method."], "members": [{"member": "n = 1", "note": "In [RuF(OH)(H₂O)₄]²⁺.", "B3LYP-D4": 1.903}, {"member": "n = 2", "note": "In [RuF₂(H₂O)₄]²⁺.", "B3LYP-D4": 1.86}]}]}